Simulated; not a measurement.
{"formula": "Na3H2I", "space_group": "Immm", "property": "band gap", "method": {"name": "HSE06, without phonons or spin–orbit coupling, but for the values that name the coupling", "program": "dft"}, "notes": ["The change that spin–orbit coupling makes to the gap is from HSE06 made self-consistent with it.", "Coordinates of k are in the reciprocal axes of the conventional cell."], "values": {"band_gap_eV": 4.62, "gap_type": "indirect", "valence_top_at": "Γ", "conduction_bottom_at": "zone-boundary point k = (0.5, 0.5, 0)", "least_direct_gap_eV": 4.98, "least_direct_gap_at": "zone-boundary point k = (0.5, 0.5, 0)", "band_gap_with_spin_orbit_eV": 4.6, "least_direct_gap_with_spin_orbit_eV": 4.97}, "structure": {"cell": {"a": 4.288, "b": 4.712, "c": 12.08}, "sites": [["Na", "2a", 0, 0, 0], ["Na", "4j", 0.5, 0, 0.2735], ["H", "4i", 0, 0, 0.1913], ["I", "2c", 0.5, 0.5, 0]], "relaxed_in": "r²SCAN", "starting_structure": "a calculated one from the Alexandria database"}, "ground_state": {"method": "r²SCAN", "program": "dft", "energy_above_hull_meV_per_atom": 23, "band_gap_eV": 4.16, "band_gap_with_spin_orbit_eV": 4.15, "magnetic_order": "none"}, "notes_on_the_results": {"on_the_method": {"known_error": "In our tests on ten ionic halides to which it gave 4 to 6 eV, HSE06 was 1.1 to 2.6 eV narrower than the measured band gap."}}, "run_times": {"this_property": ["HSE06 single point with band energies (6 atoms, 48 k-points, bands at 9 k-points): 10 s on 16 vCPUs (Intel Xeon).", "HSE06 single point (6 atoms, 32 k-points): 4 s on 16 vCPUs (Intel Xeon).", "HSE06+SOC single point (6 atoms, 32 k-points): 17 s on 16 vCPUs (Intel Xeon).", "Together these used 8.3 vCPU-minutes."]}}